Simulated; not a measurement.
{"formula": "Ta2CrPt9", "space_group": "P4/mmm", "property": "plasma frequency and Fermi velocity", "method": {"name": "r²SCAN", "program": "The DFT code and BoltzTraP2 26.3.1", "known_error": "In our tests on 28 metals, its plasma frequencies missed the measured ones by 13% in the median and were mostly too high, most of all in the magnets Fe and FeSn, at 1.7 and 2.6 times the measured."}, "notes": ["BoltzTraP2 interpolated the bands from 300 irreducible k-points. The sums over the Fermi surface are at 300 K, without spin–orbit coupling. The plasma frequency is Drude's, unscreened. All electrons are taken to have one mean free path λ, which isn't calculated. Correlations that make electrons heavier are left out.", "These are the figures of the magnetic order that is given, and can change much with that order.", "The remaining notes are on the crystal's structure and ground state.", "r²SCAN puts the magnetic metals Cr, Fe and Co too low in energy beside many of their compounds, so one that has been made can seem unstable, most of all where that element is among its competing phases.", "r²SCAN can give a metal moments that are too large, or that the real one lacks, and can choose the wrong order."], "caution": "The crystal's structure or ground state is in some doubt; see the notes after the results.", "structure": {"cell": {"a": 3.959, "c": 11.841}, "sites": [["Ta", "2g", 0, 0, 0.3254], ["Cr", "1a", 0, 0, 0], ["Pt", "1c", 0.5, 0.5, 0], ["Pt", "2e", 0, 0.5, 0.5], ["Pt", "2h", 0.5, 0.5, 0.3358], ["Pt", "4i", 0, 0.5, 0.1708]], "relaxed_in": "r²SCAN", "starting_structure": "a calculated one from the Alexandria database"}, "values": {"plasma_frequency_eV": 2.57, "rms_fermi_velocity_1e5_m_per_s": 3.79, "resistivity_times_mean_free_path_1e-16_ohm_m2": 34.4, "lowest_plasma_frequency_eV": 2.1, "highest_plasma_frequency_eV": 2.78, "resistivity_times_mean_free_path_along_best_axis_1e-16_ohm_m2": 29.7, "resistivity_times_mean_free_path_along_worst_axis_1e-16_ohm_m2": 50.3, "spin_polarisation_of_current_percent": 32}, "ground_state": {"method": "r²SCAN", "program": "dft", "energy_above_hull_meV_per_atom": 19, "magnetic_order": "ferromagnetic", "kind_of_order_is_decided_in_this_method": false}, "notes_on_the_results": {"notes": ["The plasma frequency is 2.78 eV in the ab plane and 2.10 along c, with a root mean square of 2.57.", "The resistivity times λ is 29.7 × 10⁻¹⁶ Ω m² in the ab plane and 50.3 along c, with a harmonic mean of 34.4.", "The mean plasma frequency is 2.09 eV for the majority spin and 1.50 eV for the minority spin, which add in squares. In these sums the two spins have 0.20 and 0.07 states per eV and atom, with root-mean-square velocities of 3.59 and 4.32 × 10⁵ m/s. With one relaxation time, the current's spin polarisation is 32%, in favour of the majority spin.", "The remaining notes are on the crystal's structure and ground state.", "The magnetic order is undecided, since the lowest states are too close to rank with confidence."]}, "run_times": {"this_property": ["r²SCAN single point with band energies, 5 runs (12 atoms, 648 k-points, spin-polarised): from 15 s (bands at 56 k-points) to 56 s (bands at 320 k-points) on 16 vCPUs (AMD EPYC), summing to 3.0 min.", "BoltzTraP2, band interpolation and Boltzmann transport, 3 runs (12 atoms): from 6 s (20 bands, 56 irreducible k-points) to 8 s (21 bands, 300 irreducible k-points) on 4 vCPUs (Intel Xeon), summing to 21 s.", "Together these used 50 vCPU-minutes."]}}